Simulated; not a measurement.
{"formula": "YCo4In", "space_group": "F-43m", "property": "plasma frequency and Fermi velocity", "method": {"name": "r²SCAN", "program": "The DFT code and BoltzTraP2 26.3.1", "known_error": "In our tests on 28 metals, its plasma frequencies missed the measured ones by 13% in the median and were mostly too high, most of all in the magnets Fe and FeSn, at 1.7 and 2.6 times the measured."}, "notes": ["BoltzTraP2 interpolated the bands from 195 irreducible k-points. The sums over the Fermi surface are at 300 K, without spin–orbit coupling. The plasma frequency is Drude's, unscreened. All electrons are taken to have one mean free path λ, which isn't calculated. Correlations that make electrons heavier are left out.", "These are the figures of the magnetic order that is given, and can change much with that order.", "The remaining notes are on the crystal's structure and ground state.", "r²SCAN puts the magnetic metals Cr, Fe and Co too low in energy beside many of their compounds, so one that has been made can seem unstable, most of all where that element is among its competing phases.", "r²SCAN can give a metal moments that are too large, or that the real one lacks, and can choose the wrong order."], "values": {"plasma_frequency_eV": 3.84, "rms_fermi_velocity_1e5_m_per_s": 2.68, "resistivity_times_mean_free_path_1e-16_ohm_m2": 10.5, "spin_polarisation_of_current_percent": 32}, "structure": {"cell": {"a": 7.088}, "sites": [["Y", "4a", 0, 0, 0], ["Co", "16e", 0.6259, 0.6259, 0.6259], ["In", "4c", 0.25, 0.25, 0.25]], "relaxed_in": "r²SCAN", "starting_structure": "a calculated one from the Alexandria database"}, "ground_state": {"method": "r²SCAN", "program": "dft", "energy_above_hull_meV_per_atom": 115, "magnetic_order": "ferromagnetic"}, "notes_on_the_results": {"notes": ["The mean plasma frequency is 3.12 eV for the majority spin and 2.23 eV for the minority spin, which add in squares. In these sums the two spins have 0.27 and 0.90 states per eV and atom, with root-mean-square velocities of 4.52 and 1.78 × 10⁵ m/s. With one relaxation time, the current's spin polarisation is 32%, in favour of the majority spin."]}, "run_times": {"this_property": ["r²SCAN single point with band energies, 2 runs (6 atoms, 1,024 k-points, spin-polarised): 36 s (bands at 35 k-points) and 44 s (bands at 84 k-points) on 4 vCPUs (Intel Xeon).", "r²SCAN single point with band energies, 3 runs (6 atoms, 1,024 k-points, spin-polarised): from 19 s (bands at 195 k-points) to 28 s (bands at 320 k-points) on 16 vCPUs (Intel Xeon), summing to 66 s.", "BoltzTraP2, band interpolation and Boltzmann transport, 3 runs (6 atoms, 12 bands): from 9 s (35 irreducible k-points) to 9 s (195 irreducible k-points) on 4 vCPUs (AMD EPYC), summing to 27 s.", "Together these used 25 vCPU-minutes."]}}